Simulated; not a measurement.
{"formula": "C14H10O4", "space_group": "P2/c", "property": "electric field gradients and quadrupole couplings", "method": {"name": "r²SCAN+rVV10", "program": "dft", "known_error": "In our tests on 74 crystals, 83 quadrupole couplings of various elements lay typically 10% from the measured ones, and within 25% four times in five, though small ones can be far off."}, "notes": ["The gradients are for atoms at rest. Vzz is the tensor's principal value of largest size. A coupling is the size of eQVzz/h, for the isotope's tabulated quadrupole moment Q (Stone, IAEA, INDC(NDS)-0833, 2021). A site's number counts its element's sites in the structure's order.", "Our tests had no ²H. Where water or a CH₃, NH₃ or NH₄ group turns, a measured coupling is an average, and can be far smaller.", "The remaining notes are on the crystal's structure and ground state.", "In a crystal of molecules, the gap in r²SCAN+rVV10 was typically 35 to 45% narrower than by G₀W₀ in our tests."], "caution": "Some of these results are doubtful; see the notes after them.", "structure": {"cell": {"a": 6.433, "b": 3.587, "c": 23.048, "beta": 102.82}, "sites": [["C", "4g", 0.0175, 0.1161, 0.2195], ["C", "4g", 0.0862, 0.0978, 0.1035], ["C", "4g", 0.108, 0.221, 0.3861], ["C", "4g", 0.1419, 0.2305, 0.3284], ["C", "4g", 0.2116, 0.0061, 0.7084], ["C", "4g", 0.2462, 0.0152, 0.6511], ["C", "4g", 0.2811, 0.6555, 0.9356], ["H", "4g", 0.1105, 0.0912, 0.0585], ["H", "4g", 0.2934, 0.3318, 0.3216], ["H", "4g", 0.3335, 0.1049, 0.7456], ["H", "4g", 0.3722, 0.3761, 0.5207], ["H", "4g", 0.3958, 0.1172, 0.6429], ["O", "4g", 0.2481, 0.2799, 0.4889], ["O", "4g", 0.4443, 0.496, 0.427]], "relaxed_in": "r²SCAN+rVV10", "starting_structure": "a measured one from the Crystallography Open Database"}, "values": {"sites": {"C1": {"Vzz_1e21_V_per_m2": 2.61, "asymmetry": 0.33}, "C2": {"Vzz_1e21_V_per_m2": 3.45, "asymmetry": 0.15}, "C3": {"Vzz_1e21_V_per_m2": 2.05, "asymmetry": 0.8}, "C4": {"Vzz_1e21_V_per_m2": 3.01, "asymmetry": 0.06}, "C5": {"Vzz_1e21_V_per_m2": 3.0, "asymmetry": 0.23}, "C6": {"Vzz_1e21_V_per_m2": 3.13, "asymmetry": 0.02}, "C7": {"Vzz_1e21_V_per_m2": 3.81, "asymmetry": 0.83}, "H1": {"Vzz_1e21_V_per_m2": 2.83, "asymmetry": 0.05, "isotope": "2H", "quadrupole_coupling_size_MHz": 0.196, "highest_NQR_line_MHz": 0.149}, "H2": {"Vzz_1e21_V_per_m2": 2.86, "asymmetry": 0.05, "isotope": "2H", "quadrupole_coupling_size_MHz": 0.198, "highest_NQR_line_MHz": 0.151}, "H3": {"Vzz_1e21_V_per_m2": 2.9, "asymmetry": 0.07, "isotope": "2H", "quadrupole_coupling_size_MHz": 0.2, "highest_NQR_line_MHz": 0.154}, "H4": {"Vzz_1e21_V_per_m2": 2.16, "asymmetry": 0.17, "isotope": "2H", "quadrupole_coupling_size_MHz": 0.149, "highest_NQR_line_MHz": 0.118}, "H5": {"Vzz_1e21_V_per_m2": 2.83, "asymmetry": 0.07, "isotope": "2H", "quadrupole_coupling_size_MHz": 0.195, "highest_NQR_line_MHz": 0.15}, "O1": {"Vzz_1e21_V_per_m2": 12.4, "asymmetry": 0.1, "Vzz_axis": "at 46° to the line to its nearest atom, an H", "isotope": "17O", "quadrupole_coupling_size_MHz": 7.66, "highest_NQR_line_MHz": 2.29}, "O2": {"Vzz_1e21_V_per_m2": -12.8, "asymmetry": 0.43, "Vzz_axis": "at 86° to its shortest bond (to C)", "isotope": "17O", "quadrupole_coupling_size_MHz": 7.9, "highest_NQR_line_MHz": 2.29}}}, "ground_state": {"method": "r²SCAN+rVV10", "program": "dft", "energy_above_hull_meV_per_atom": 169, "magnetic_order": "none"}, "notes_on_the_results": {"notes": ["By Löwdin's projections, O1's p orbital along the axis of Vzz holds 1.37 electrons, and the two across it 1.73 each on average; O2's p orbital along the axis of Vzz holds 1.80 electrons, and the two across it 1.50 each on average. These counts move charge from anions to cations, so they compare only between sites with like neighbours, and to about 0.03 electron. In our tests such counts followed large changes of a gradient, but not always those of about 10%.", "Where the asymmetry is near 1, Vzz's sign and axis say little.", "The remaining notes are on the crystal's structure and ground state.", "Its volume ends 8% smaller than in the measured structure from which it began. The calculation leaves out thermal and zero-point expansion."]}, "run_times": {"this_property": ["r²SCAN+rVV10 single point with electric field gradients (56 atoms, 80 k-points): 14 s on 16 vCPUs (AMD EPYC).", "r²SCAN+rVV10 single point (56 atoms, 80 k-points): 20 s on 16 vCPUs (AMD EPYC).", "Together these used 9.1 vCPU-minutes."]}}